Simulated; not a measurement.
{"material": "Yb₃Ge₅ on InP(110)", "family": "semiconductors under one contact", "design": {"semiconductor": "InP", "face": "(110)", "contact": "Yb3Ge5"}, "name": "Yb₃Ge₅ on InP(110)", "semiconductor": "InP", "semiconductor_face": "(110)", "contact": "Yb3Ge5", "contact_structure": "AlB₂ type with ordered vacancies", "contact_space_group": "P-62m", "spin": "none, so any magnetic order is left out", "terminating_element": null, "segregated_element": null, "method": "Periodic cells of alternating semiconductor and contact, each with two interfaces and its own orientation of the contact, which takes the strain. The learned potential PET-MAD chose each cell's endings and arrangement. Our DFT code then relaxed all but the semiconductor's middle in r²SCAN (PAW, 480 eV). A barrier joins r²SCAN's Fermi level to the bulk's HSE06 band edges through the electrostatic potential in that middle, with spin–orbit coupling in the valence edge. It and the interface energy are means of the cell's two interfaces. The interface energy is against the bulk semiconductor and the strained contact, whose strain energy is r²SCAN's, at the chemical potentials given, which are in the middle of any range that is left free, and against the pure element for any added atoms. What any stress in that crystal adds to their difference is taken out. The comparison with measurements doesn't test that strain energy. The interface energy with no reservoir has each cell at the potentials that favour it least, of those that the two crystals allow. A relaxation has settled once its forces are under 0.12 eV/Å and the next step promises under 0.03 eV, or once they are under 0.35 eV/Å and two steps have gained under 0.03 eV.", "check_against_measurements": {"summary": "The calculated electron barriers were compared with 84 published values, for cleanly laid metals and a few silicides on 16 semiconductors, and their difference between two semiconductors under one contact was 0.42 eV off (root mean square), or 0.38 eV without two partly finished cases. Diamond, SiC, GaN and ZnO were then set aside, as their barriers had been 0.6 to 1.2 eV off in separate checks of changing the contact, and on the other eleven it was 0.30 eV off, against 0.58 eV for predicting none, with barriers that were 0.16 eV too low on average, and nearly 0.4 eV on ZnS, ZnTe and CdTe. The difference between two contacts on one III–V crystal was worse than predicting none, and so was that between two nitrides or other such compounds on Si or Ge. On Ge, counting a later comparison, six of the seven contacts that were calculated under 0.35 eV measure 0.49 to 0.60. The ordered alloys, InAs, GaSb, AlSb, AlP, BP, BAs, BeTe, CdSe, the polar faces of CdS, compound contacts on any of these but Si and Ge, hole barriers, interface energies and the effect of changing the face are unchecked.", "properties": {"electron barrier": {"bar": "missed, with an error in a change of 0.42 eV, against a bar of 0.40 and 1.50 for predicting no change, once two partly finished cases are counted", "least_change_taken_as_resolved": "0.45 eV"}}, "failed": {"a barrier's change between two contacts on one III–V crystal": "an error in a change of 0.22 eV, against a bar of 0.40 and 0.17 for predicting no change", "a barrier's change between two nitrides or other such compounds on Si or Ge": "an error in a change of 0.36 eV, against a bar of 0.40 and 0.26 for predicting no change"}}, "notes": ["every interface is clean and at 0 K; the search lets the outer 3 to 4 Å of each crystal mix, which for a reactive metal can take up most or all of the contact, as that may be only 11 Å thick", "the search is short and can miss the lowest arrangement, and the barriers have no image lowering or band bending", "the k-mesh is shifted to leave out the zone's centre, so states at a band's very edge aren't sampled; a negative barrier means that the Fermi level lies in the band, and its size is rough", "VASP supplied the band edges' small steps from the k-mesh to the true extrema, and the spin–orbit shift"], "caution": "Some of these results are doubtful; see the notes after them.", "electron_barrier_eV": 0.23, "hole_barrier_eV": 1.11, "hse06_band_gap_eV": 1.34, "interface_energy_J_per_m2": -0.0, "interface_energy_with_no_reservoir_J_per_m2": 0.52, "values_are": "means over the cells", "cells_without_a_result": 0, "barrier_standard_error_eV": 0.14, "barrier_standard_error_is": "from the 0.14 eV by which such a contact's cells usually scatter", "chemical_potentials_against_the_elements_eV": {"In": -0.38, "P": -0.38, "Yb": -0.88, "Ge": -0.53}, "cells": [{"contact_face": "(11-20)", "contact_strains_percent": [-0.2, -0.8], "area_angstrom2": 98.6, "formula": "Ge40In47P50Yb30", "electron_barrier_eV": 0.23, "hole_barrier_eV": 1.11, "interface_energy_J_per_m2": -0.0, "k_mesh": [4, 2, 1], "largest_force_eV_per_angstrom": 0.192, "relaxation_settled": false, "thickest_mixed_layer_angstrom": 0.0, "contact_atoms": 70, "contact_atoms_over_3.6_angstrom_from_the_semiconductors": 47, "structure_from_the_learned_potential": {"lattice_angstrom": [[8.349, 0.0, 0.0], [0.0, 11.807, 0.0], [4.001, 2.451, 41.747]], "species": ["Ge", "Ge", "Ge", "Ge", "Ge", "Ge", "Ge", "Ge", "Ge", "Ge", "Yb", "Yb", "Yb", "Yb", "Yb", "Yb", "P", "P", "P", "In", "P", "P", "In", "In", "In", "P", "P", "In", "In", "In", "P", "P", "P", "In", "In", "P", "In", "In", "In", "In", "In", "P", "P", "P", "P", "In", "In", "In", "In", "P", "P", "P", "P", "In", "In", "In", "In", "P", "P", "P", "P", "In", "In", "In", "In", "P", "P", "P", "P", "In", "In", "In", "In", "P", "P", "P", "P", "In", "In", "In", "In", "P", "P", "P", "P", "In", "In", "P", "P", "In", "In", "P", "P", "P", "In", "In", "P", "P", "P", "In", "In", "P", "P", "In", "In", "In", "In", "P", "P", "In", "P", "P", "P", "Yb", "Yb", "Yb", "Yb", "Yb", "Yb", "Ge", "Ge", "Ge", "Ge", "Ge", "Ge", "Ge", "Ge", "Ge", "Ge", "Yb", "Yb", "Yb", "Yb", "Yb", "Yb", "Ge", "Ge", "Ge", "Ge", "Ge", "Ge", "Ge", "Ge", "Ge", "Ge", "Yb", "Yb", "Yb", "Yb", "Yb", "Yb", "Ge", "Ge", "Ge", "Ge", "Ge", "Ge", "Ge", "Ge", "Ge", "Ge", "Yb", "Yb", "Yb", "Yb", "Yb", "Yb"], "cartesian_positions_angstrom": [[6.4, 7.801, -15.409], [2.253, 7.706, -15.161], [2.291, 0.073, -15.021], [6.382, 0.093, -14.98], [2.24, 3.506, -14.808], [6.418, 3.536, -14.82], [6.371, 5.85, -13.941], [6.362, 9.755, -13.814], [2.292, 9.756, -13.784], [2.256, 5.702, -13.597], [0.112, 7.791, -12.775], [0.224, 11.733, -12.712], [4.329, 7.832, -12.654], [4.422, 3.739, -12.352], [0.064, 3.783, -12.343], [4.294, 11.694, -12.381], [2.228, 1.832, -11.778], [6.372, 6.013, -11.617], [6.484, 1.637, -11.49], [2.277, 5.924, -10.711], [0.138, 9.577, -10.549], [4.464, 10.187, -9.741], [7.034, 11.576, -9.715], [6.382, 8.313, -9.7], [2.327, 8.616, -9.613], [0.322, 4.438, -9.384], [4.042, 4.388, -9.375], [6.362, 3.167, -9.379], [2.155, 2.617, -9.368], [4.193, 11.631, -7.433], [6.341, 7.317, -7.354], [2.159, 7.45, -7.319], [6.119, 1.614, -7.305], [0.116, 5.901, -7.295], [4.203, 5.894, -7.296], [2.097, 1.294, -7.245], [8.221, 0.085, -7.211], [2.087, 2.952, -5.218], [2.087, 8.855, -5.218], [6.262, 2.952, -5.218], [6.262, 8.855, -5.218], [0.0, 10.331, -5.218], [0.0, 4.428, -5.218], [4.174, 10.331, -5.218], [4.174, 4.428, -5.218], [4.174, 5.904, -3.131], [4.174, 0.0, -3.131], [0.0, 5.904, -3.131], [0.0, 0.0, -3.131], [2.087, 1.476, -3.131], [2.087, 7.38, -3.131], [6.262, 1.476, -3.131], [6.262, 7.38, -3.131], [6.262, 8.855, -1.044], [6.262, 2.952, -1.044], [2.087, 8.855, -1.044], [2.087, 2.952, -1.044], [4.174, 4.428, -1.044], [4.174, 10.331, -1.044], [0.0, 4.428, -1.044], [0.0, 10.331, -1.044], [0.0, 0.0, 1.044], [0.0, 5.904, 1.044], [4.174, 0.0, 1.044], [4.174, 5.904, 1.044], [6.262, 7.38, 1.044], [6.262, 1.476, 1.044], [2.087, 7.38, 1.044], [2.087, 1.476, 1.044], [2.087, 2.952, 3.131], [2.087, 8.855, 3.131], [6.262, 2.952, 3.131], [6.262, 8.855, 3.131], [0.0, 10.331, 3.131], [0.0, 4.428, 3.131], [4.174, 10.331, 3.131], [4.174, 4.428, 3.131], [4.174, 5.904, 5.218], [4.174, 0.0, 5.218], [0.0, 5.904, 5.218], [0.0, 0.0, 5.218], [2.087, 1.476, 5.218], [2.087, 7.38, 5.218], [6.262, 1.476, 5.218], [6.262, 7.38, 5.218], [6.254, 3.068, 7.21], [2.08, 2.98, 7.278], [4.174, 10.287, 7.28], [8.344, 10.288, 7.28], [2.083, 8.803, 7.34], [6.258, 8.793, 7.345], [4.137, 4.476, 7.354], [0.026, 4.476, 7.354], [6.252, 1.595, 9.244], [4.2, 0.071, 9.258], [8.303, 0.073, 9.259], [2.078, 1.49, 9.358], [6.253, 7.208, 9.405], [2.077, 7.412, 9.522], [4.113, 5.82, 9.562], [0.04, 5.818, 9.564], [4.36, 10.468, 11.348], [8.138, 10.472, 11.349], [6.25, 8.726, 11.393], [6.248, 2.965, 11.409], [2.075, 9.104, 11.475], [2.075, 2.914, 11.455], [4.148, 4.398, 11.795], [8.35, 4.396, 11.797], [6.245, 0.291, 12.499], [2.074, 0.635, 13.409], [2.07, 8.142, 13.796], [6.246, 8.209, 13.869], [8.315, 6.264, 14.246], [4.174, 6.264, 14.245], [4.07, 10.158, 14.276], [0.075, 10.16, 14.278], [8.321, 2.431, 14.363], [4.176, 2.432, 14.36], [6.24, 0.254, 15.458], [2.071, 4.379, 15.541], [6.245, 4.365, 15.534], [2.068, 0.335, 15.728], [2.074, 9.771, 16.644], [6.248, 9.837, 16.649], [6.246, 2.308, 16.886], [2.074, 6.467, 16.89], [6.248, 6.452, 16.882], [2.073, 2.395, 17.001], [8.316, 4.372, 17.944], [4.179, 4.372, 17.943], [8.323, 8.156, 18.238], [4.173, 8.156, 18.237], [8.308, 0.369, 18.07], [4.186, 0.369, 18.07], [2.07, 10.225, 19.215], [6.245, 10.222, 19.226], [2.073, 2.762, 19.503], [6.246, 2.68, 19.44], [2.074, 5.954, 19.469], [6.249, 5.945, 19.499], [2.068, 8.165, 20.621], [6.243, 8.162, 20.618], [2.066, 0.486, 20.545], [6.242, 0.474, 20.574], [8.336, 10.216, 21.682], [4.151, 10.216, 21.681], [8.334, 2.326, 21.817], [4.155, 2.324, 21.82], [8.343, 6.299, 21.867], [4.147, 6.298, 21.866], [2.07, 4.314, 22.872], [6.243, 4.316, 22.82], [2.07, 8.564, 23.197], [6.241, 8.519, 23.145], [2.074, 0.098, 23.096], [6.241, 0.085, 23.11], [2.068, 2.292, 24.257], [6.238, 2.301, 24.222], [2.072, 6.323, 24.34], [6.234, 6.302, 24.305], [8.327, 4.312, 25.387], [4.16, 4.296, 25.403], [8.278, 8.181, 25.541], [4.201, 8.186, 25.558], [8.304, 0.381, 25.456], [4.183, 0.386, 25.491]]}, "structure_relaxed_in_r2scan": {"lattice_angstrom": [[8.349, 0.0, 0.0], [0.0, 11.807, 0.0], [4.008, 2.465, 41.286]], "species": ["Ge", "Ge", "Ge", "Ge", "Ge", "Ge", "Ge", "Ge", "Ge", "Ge", "Yb", "Yb", "Yb", "Yb", "Yb", "Yb", "P", "P", "P", "In", "P", "P", "In", "In", "In", "P", "P", "In", "In", "In", "P", "P", "P", "In", "In", "P", "In", "In", "In", "In", "In", "P", "P", "P", "P", "In", "In", "In", "In", "P", "P", "P", "P", "In", "In", "In", "In", "P", "P", "P", "P", "In", "In", "In", "In", "P", "P", "P", "P", "In", "In", "In", "In", "P", "P", "P", "P", "In", "In", "In", "In", "P", "P", "P", "P", "In", "In", "P", "P", "In", "In", "P", "P", "P", "In", "In", "P", "P", "P", "In", "In", "P", "P", "In", "In", "In", "In", "P", "P", "In", "P", "P", "P", "Yb", "Yb", "Yb", "Yb", "Yb", "Yb", "Ge", "Ge", "Ge", "Ge", "Ge", "Ge", "Ge", "Ge", "Ge", "Ge", "Yb", "Yb", "Yb", "Yb", "Yb", "Yb", "Ge", "Ge", "Ge", "Ge", "Ge", "Ge", "Ge", "Ge", "Ge", "Ge", "Yb", "Yb", "Yb", "Yb", "Yb", "Yb", "Ge", "Ge", "Ge", "Ge", "Ge", "Ge", "Ge", "Ge", "Ge", "Ge", "Yb", "Yb", "Yb", "Yb", "Yb", "Yb"], "cartesian_positions_angstrom": [[6.398, 7.8, -15.443], [2.239, 7.74, -15.204], [2.285, 0.124, -14.834], [6.389, 0.17, -14.767], [2.236, 3.399, -14.626], [6.419, 3.46, -14.664], [6.373, 5.841, -13.893], [6.368, 9.731, -13.666], [2.285, 9.724, -13.662], [2.248, 5.705, -13.519], [0.075, 7.756, -12.821], [0.249, 11.731, -12.634], [4.338, 7.787, -12.732], [4.436, 3.747, -12.304], [0.053, 3.787, -12.286], [4.283, 11.702, -12.325], [2.242, 1.856, -11.841], [6.348, 6.067, -11.572], [6.491, 1.623, -11.542], [2.317, 5.954, -10.752], [0.18, 9.506, -10.69], [4.488, 10.216, -9.751], [7.064, 11.473, -9.767], [6.394, 8.275, -9.784], [2.34, 8.639, -9.62], [0.327, 4.444, -9.431], [4.054, 4.378, -9.407], [6.372, 3.129, -9.399], [2.162, 2.607, -9.393], [4.202, 11.643, -7.445], [6.341, 7.325, -7.377], [2.162, 7.442, -7.317], [6.128, 1.62, -7.287], [0.116, 5.892, -7.32], [4.209, 5.883, -7.314], [2.084, 1.29, -7.244], [8.195, 0.062, -7.263], [2.087, 2.952, -5.218], [2.087, 8.855, -5.218], [6.262, 2.952, -5.218], [6.262, 8.855, -5.218], [0.0, 10.331, -5.218], [0.0, 4.428, -5.218], [4.174, 10.331, -5.218], [4.174, 4.428, -5.218], [4.174, 5.904, -3.131], [4.174, 0.0, -3.131], [0.0, 5.904, -3.131], [0.0, 0.0, -3.131], [2.087, 1.476, -3.131], [2.087, 7.38, -3.131], [6.262, 1.476, -3.131], [6.262, 7.38, -3.131], [6.262, 8.855, -1.044], [6.262, 2.952, -1.044], [2.087, 8.855, -1.044], [2.087, 2.952, -1.044], [4.174, 4.428, -1.044], [4.174, 10.331, -1.044], [0.0, 4.428, -1.044], [0.0, 10.331, -1.044], [0.0, 0.0, 1.044], [0.0, 5.904, 1.044], [4.174, 0.0, 1.044], [4.174, 5.904, 1.044], [6.262, 7.38, 1.044], [6.262, 1.476, 1.044], [2.087, 7.38, 1.044], [2.087, 1.476, 1.044], [2.087, 2.952, 3.131], [2.087, 8.855, 3.131], [6.262, 2.952, 3.131], [6.262, 8.855, 3.131], [0.0, 10.331, 3.131], [0.0, 4.428, 3.131], [4.174, 10.331, 3.131], [4.174, 4.428, 3.131], [4.174, 5.904, 5.218], [4.174, 0.0, 5.218], [0.0, 5.904, 5.218], [0.0, 0.0, 5.218], [2.087, 1.476, 5.218], [2.087, 7.38, 5.218], [6.262, 1.476, 5.218], [6.262, 7.38, 5.218], [6.257, 3.051, 7.247], [2.083, 2.966, 7.314], [4.174, 10.3, 7.312], [8.342, 10.301, 7.313], [2.083, 8.801, 7.366], [6.258, 8.79, 7.369], [4.138, 4.48, 7.369], [0.027, 4.479, 7.369], [6.254, 1.6, 9.306], [4.204, 0.067, 9.331], [8.304, 0.067, 9.332], [2.079, 1.499, 9.423], [6.254, 7.207, 9.433], [2.079, 7.402, 9.554], [4.119, 5.791, 9.626], [0.039, 5.79, 9.626], [4.36, 10.482, 11.453], [8.141, 10.484, 11.453], [6.251, 8.727, 11.449], [6.25, 2.965, 11.507], [2.075, 9.08, 11.55], [2.076, 2.902, 11.577], [4.152, 4.422, 11.903], [8.349, 4.421, 11.904], [6.248, 0.312, 12.662], [2.074, 0.667, 13.469], [2.073, 8.124, 13.898], [6.247, 8.169, 13.947], [8.316, 6.275, 14.349], [4.177, 6.274, 14.348], [4.064, 10.131, 14.309], [0.082, 10.131, 14.309], [8.357, 2.428, 14.472], [4.138, 2.428, 14.473], [6.245, 0.227, 15.471], [2.072, 4.377, 15.522], [6.247, 4.35, 15.522], [2.069, 0.308, 15.78], [2.072, 9.632, 16.592], [6.246, 9.746, 16.62], [6.245, 2.306, 16.933], [2.072, 6.486, 16.904], [6.247, 6.452, 16.908], [2.072, 2.41, 17.057], [8.318, 4.385, 17.883], [4.175, 4.386, 17.883], [8.324, 8.143, 18.249], [4.168, 8.142, 18.25], [8.308, 0.388, 18.069], [4.184, 0.389, 18.07], [2.07, 10.235, 19.13], [6.245, 10.242, 19.143], [2.072, 2.89, 19.554], [6.246, 2.787, 19.481], [2.07, 5.888, 19.443], [6.246, 5.854, 19.486], [2.071, 8.179, 20.538], [6.246, 8.168, 20.516], [2.07, 0.501, 20.481], [6.246, 0.482, 20.522], [8.344, 10.218, 21.543], [4.146, 10.218, 21.544], [8.336, 2.27, 21.747], [4.155, 2.27, 21.747], [8.344, 6.372, 21.762], [4.144, 6.371, 21.762], [2.073, 4.33, 22.548], [6.246, 4.319, 22.477], [2.068, 8.712, 23.169], [6.242, 8.607, 23.036], [2.073, 0.039, 23.014], [6.243, -0.031, 23.063], [2.077, 2.332, 24.03], [6.237, 2.316, 23.987], [2.067, 6.326, 24.114], [6.239, 6.289, 24.064], [8.328, 4.315, 25.072], [4.168, 4.303, 25.085], [8.253, 8.118, 25.317], [4.226, 8.121, 25.334], [8.328, 0.502, 25.275], [4.164, 0.505, 25.312]]}}], "notes_on_the_results": {"notes": ["the relaxation of cell 1 stopped before it had settled, so those values aren't a fully relaxed interface's", "a negative interface energy may mean that the two crystals gain by reacting, or may come from where a free chemical potential was put in its range. The barrier is that of the arrangements found, and another search could give a different one", "the search could add or remove atoms at the chemical potentials given, as if from a reservoir, and the interface energy includes what that gained; had the two crystals been their only source, with pure elements left over, the same cells would give 0.52 J/m², or less if those elements reacted in turn", "the learned potential has this contact's own cell up to 6% from r²SCAN's, so its choice of cells is less sure"]}, "run_times": ["structure search with the learned potential PET-MAD (167 atoms): 990 s on 16 vCPUs (AMD EPYC).", "r²SCAN relaxation in our DFT code (167 atoms): 4,461 s on 16 vCPUs (Intel Xeon).", "r²SCAN single point in our DFT code (167 atoms): 511 s on 60 vCPUs (Intel Xeon).", "r²SCAN relaxation of the bulk contact, strained and unstrained, in our DFT code (8 atoms): 94 s on 4 vCPUs (AMD EPYC)."]}